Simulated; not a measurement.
{"formula": "Ti3Sb", "space_group": "Pm-3n", "property": "Raman spectrum", "method": {"name": "harmonic modes at Γ, from force constants by displacements in r²SCAN", "program": "The DFT code, with our own scripts for the modes and their symmetries", "known_error": "In our tests on 8 metals, half of 23 measured Raman lines were met within 2.1%, but three were 13 to 15% off."}, "notes": ["The lines' areas aren't calculated.", "Scattering by magnons is left out.", "The k-points can move a metal's low modes far: in our tests a denser mesh raised one by half in one metal, and made a large imaginary one real in another.", "The values leave out spin–orbit coupling.", "The remaining notes are on the crystal's structure and ground state.", "r²SCAN can give a metal moments that are too large, or that the real one lacks, and can choose the wrong order."], "caution": "Some of these results are doubtful; see the notes after them.", "values": {"lines_allowed_by_symmetry": 2, "strongest_line_cm-1": null, "strongest_line_percent_of_area": null, "strongest_line_efficiency_1e-9_per_cm_per_sr": null, "total_efficiency_1e-9_per_cm_per_sr": null, "lines": [{"frequency_cm-1": 193, "symmetry": "T2g", "kinetic_energy_and_motion": "Ti 100%"}, {"frequency_cm-1": 252, "symmetry": "Eg", "kinetic_energy_and_motion": "Ti 100%"}], "optical_modes_by_where_symmetry_allows_them": {"Raman": "Eg + T2g", "infrared": "2T1u", "neither Raman nor infrared": "A2g + T1g + 2T2u"}}, "structure": {"cell": {"a": 5.227}, "sites": [["Ti", "6c", 0.25, 0, 0.5], ["Sb", "2a", 0, 0, 0]], "relaxed_in": "r²SCAN", "starting_structure": "a measured one from the Crystallography Open Database"}, "ground_state": {"method": "r²SCAN", "program": "dft", "energy_above_hull_meV_per_atom": 0, "magnetic_order": "ferromagnetic"}, "notes_on_the_results": {"notes": ["In r²SCAN the crystal has no gap, so any laser would be in resonance.", "A separate calculation of its harmonic spectrum, by frozen waves, found no imaginary mode at its own wavevectors.", "The remaining notes are on the crystal's structure and ground state.", "Learned potentials relaxed some other structures of this formula and put them higher, and DFT didn't calculate them, so one may still be lower."]}, "run_times": {"this_property": ["r²SCAN finite-difference Γ-point phonons with their ground state (8 atoms, 686 k-points, spin-polarised): 2.2 min on 16 vCPUs (AMD EPYC)."]}}